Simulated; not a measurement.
{"formula": "Sr2Ge2Si", "space_group": "C2/m", "property": "Bader charges", "method": {"name": "r²SCAN, with Bader's analysis of the density", "program": "our DFT code", "known_error": "In our tests on over 100 crystals, our DFT code's and VASP's mean charges of an element differed by 0.01 e in the median, and by about 0.3 e at most, in perchlorates, where our DFT code's match a calculation with all the electrons."}, "notes": ["Sites are numbered by element in the order of the structure's list, and are given only where an element's atoms differ by 0.05 e or more.", "A Bader charge is not an oxidation state: in a salt it's usually smaller, and in an alloy it also counts how the atoms share the space.", "Our own script averages the atoms' charges, and gives any maximum of the density on a bond between two like atoms of a non-metal or metalloid to those atoms.", "Electrons between the atoms, as in an electride, count as an atom's unless the density has a maximum there."], "structure": {"cell": {"a": 11.973, "b": 4.509, "c": 10.625, "beta": 114.36}, "sites": [["Sr", "4i", 0.1076, 0, 0.4088], ["Sr", "4i", 0.2803, 0, 0.8474], ["Ge", "4i", 0.0613, 0, 0.9293], ["Ge", "4i", 0.3956, 0, 0.3818], ["Si", "4i", 0.4707, 0, 0.1985]], "relaxed_in": "r²SCAN", "starting_structure": "a calculated one from the Alexandria database"}, "values": {"mean_charges_e": {"Sr": 1.33, "Ge": -0.99, "Si": -0.69}, "charges_of_unlike_sites_e": {"Sr1": 1.3, "Sr2": 1.36, "Ge1": -0.74, "Ge2": -1.23}, "mean_basin_volumes_Å3": {"Sr": 20.6, "Ge": 31.0, "Si": 27.5}}, "ground_state": {"method": "r²SCAN", "program": "our DFT code", "energy_above_hull_meV_per_atom": 55, "magnetic_order": "none"}, "run_times": {"this_property": ["Our DFT code, r²SCAN single point with Bader charges (10 atoms, 400 k-points): 16 s on 16 vCPUs (AMD EPYC)."]}}